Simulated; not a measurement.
{"formula": "CuGeO3", "space_group": "P2_1/c", "property": "infrared spectrum", "method": {"name": "r²SCAN, from the harmonic vibrations at Γ and the Born charges, with those charges from Berry phases, and with the electronic permittivity in HSE06", "program": "dft", "known_error": "In our tests of r²SCAN on 200 measured infrared and Raman lines of 41 crystals, half of the frequencies were within 1.6% and nine in ten within 7%, soft ones worst, but no intensity was compared with a measurement; none of those tests was on a magnet."}, "notes": ["In our tests HSE06's electronic permittivity was 5% below the measured one in MnO, and 7 to 25% below PBEsol+U's in four oxides.", "By symmetry, the optical modes are 12Ag + 12Bg, seen in Raman spectra alone; and 17Au + 16Bu, seen in infrared spectra alone.", "Only a few kinds of bond are examined in naming a mode's motion, so it may also stretch others.", "The lines are at their harmonic, transverse frequencies. Stability away from Γ wasn't calculated. Intensities are areas, averaged over directions and for a mole of the formula as it's written. A relative one has the largest as 100, and is null where symmetry forbids the line. Brackets give the direction of the field that is absorbed. Only the main shares of the kinetic energy are given.", "The remaining notes are on the crystal's structure and ground state.", "A real form can lie above another if it is made at high pressure or temperature. DFT can also misrank two forms, as r²SCAN puts rutile above anatase, and hcp Co above bcc.", "r²SCAN can choose the wrong magnetic order, or give one to a crystal that really has none."], "caution": "The crystal's structure or ground state is in some doubt; see the notes after the results.", "values": {"infrared_active_lines": 33, "strongest_line_cm-1": 546, "its_intensity_km_per_mol": 708, "total_intensity_km_per_mol": 3134, "highest_polar_longitudinal_frequency_cm-1": 816, "lines": [{"frequency_cm-1": 99, "symmetry": "Au (∥ b)", "relative_intensity": 0, "raman_active": false, "kinetic_energy": "Cu 91%"}, {"frequency_cm-1": 113, "symmetry": "Bu (⊥ b)", "relative_intensity": 0, "raman_active": false, "kinetic_energy": "Cu 91%"}, {"frequency_cm-1": 140, "symmetry": "Au (∥ b)", "relative_intensity": 1, "raman_active": false, "kinetic_energy": "Cu 69%, Ge 17%"}, {"frequency_cm-1": 142, "symmetry": "Ag", "relative_intensity": null, "raman_active": true, "kinetic_energy": "Ge 68%, O 32%"}, {"frequency_cm-1": 145, "symmetry": "Bu (⊥ b)", "relative_intensity": 0, "raman_active": false, "kinetic_energy": "Cu 97%"}, {"frequency_cm-1": 153, "symmetry": "Au (∥ b)", "relative_intensity": 0, "raman_active": false, "kinetic_energy": "Cu 76%, Ge 16%"}, {"frequency_cm-1": 162, "symmetry": "Ag", "relative_intensity": null, "raman_active": true, "kinetic_energy": "Ge 65%, O 35%"}, {"frequency_cm-1": 165, "symmetry": "Au (∥ b)", "relative_intensity": 0, "raman_active": false, "kinetic_energy": "Cu 71%, Ge 16%"}, {"frequency_cm-1": 170, "symmetry": "Bu (⊥ b)", "relative_intensity": 3, "raman_active": false, "kinetic_energy": "Cu 70%, O 20%"}, {"frequency_cm-1": 179, "symmetry": "Ag", "relative_intensity": null, "raman_active": true, "kinetic_energy": "Ge 67%, O 33%"}, {"frequency_cm-1": 194, "symmetry": "Bu (⊥ b)", "relative_intensity": 0, "raman_active": false, "kinetic_energy": "Cu 72%"}, {"frequency_cm-1": 196, "symmetry": "Bg", "relative_intensity": null, "raman_active": true, "kinetic_energy": "Ge 62%, O 38%"}, {"frequency_cm-1": 196, "symmetry": "Au (∥ b)", "relative_intensity": 0, "raman_active": false, "kinetic_energy": "Cu 56%, Ge 26%, O 18%"}, {"frequency_cm-1": 221, "symmetry": "Bu (⊥ b)", "relative_intensity": 1, "raman_active": false, "kinetic_energy": "Cu 46%, Ge 34%, O 20%"}, {"frequency_cm-1": 233, "symmetry": "Au (∥ b)", "relative_intensity": 19, "raman_active": false, "kinetic_energy": "Cu 43%, O 32%, Ge 25%"}, {"frequency_cm-1": 241, "symmetry": "Ag", "relative_intensity": null, "raman_active": true, "kinetic_energy": "Ge 53%, O 47%"}, {"frequency_cm-1": 246, "symmetry": "Au (∥ b)", "relative_intensity": 9, "raman_active": false, "kinetic_energy": "O 66%, Cu 20%"}, {"frequency_cm-1": 253, "symmetry": "Bg", "relative_intensity": null, "raman_active": true, "kinetic_energy": "O 56%, Ge 44%"}, {"frequency_cm-1": 268, "symmetry": "Bu (⊥ b)", "relative_intensity": 19, "raman_active": false, "kinetic_energy": "O 47%, Cu 45%"}, {"frequency_cm-1": 280, "symmetry": "Au (∥ b)", "relative_intensity": 6, "raman_active": false, "kinetic_energy": "O 64%, Cu 30%"}, {"frequency_cm-1": 285, "symmetry": "Bg", "relative_intensity": null, "raman_active": true, "kinetic_energy": "O 95%"}, {"frequency_cm-1": 290, "symmetry": "Au (∥ b)", "relative_intensity": 23, "raman_active": false, "kinetic_energy": "O 53%, Ge 35%"}, {"frequency_cm-1": 293, "symmetry": "Ag", "relative_intensity": null, "raman_active": true, "kinetic_energy": "O 98%"}, {"frequency_cm-1": 297, "symmetry": "Bu (⊥ b)", "relative_intensity": 28, "raman_active": false, "kinetic_energy": "O 70%, Ge 24%"}, {"frequency_cm-1": 299, "symmetry": "Bg", "relative_intensity": null, "raman_active": true, "kinetic_energy": "Ge 71%, O 29%"}, {"frequency_cm-1": 326, "symmetry": "Bu (⊥ b)", "relative_intensity": 2, "raman_active": false, "kinetic_energy": "O 81%"}, {"frequency_cm-1": 348, "symmetry": "Au (∥ b)", "relative_intensity": 9, "raman_active": false, "kinetic_energy": "Ge 56%, Cu 29%, O 15%"}, {"frequency_cm-1": 354, "symmetry": "Bu (⊥ b)", "relative_intensity": 5, "raman_active": false, "kinetic_energy": "Ge 53%, Cu 37%"}, {"frequency_cm-1": 376, "symmetry": "Au (∥ b)", "relative_intensity": 11, "raman_active": false, "kinetic_energy": "Cu 39%, O 38%, Ge 23%"}, {"frequency_cm-1": 379, "symmetry": "Ag", "relative_intensity": null, "raman_active": true, "kinetic_energy": "O 89%"}, {"frequency_cm-1": 383, "symmetry": "Bg", "relative_intensity": null, "raman_active": true, "kinetic_energy": "O 56%, Ge 44%"}, {"frequency_cm-1": 397, "symmetry": "Bu (⊥ b)", "relative_intensity": 3, "raman_active": false, "kinetic_energy": "O 50%, Cu 31%, Ge 19%"}, {"frequency_cm-1": 400, "symmetry": "Bg", "relative_intensity": null, "raman_active": true, "kinetic_energy": "O 66%, Ge 34%"}, {"frequency_cm-1": 479, "symmetry": "Ag", "relative_intensity": null, "raman_active": true, "kinetic_energy": "O 98%", "motion": "stretches Cu–O"}, {"frequency_cm-1": 487, "symmetry": "Bg", "relative_intensity": null, "raman_active": true, "kinetic_energy": "O 96%", "motion": "stretches Ge–O and Cu–O"}, {"frequency_cm-1": 502, "symmetry": "Au (∥ b)", "relative_intensity": 22, "raman_active": false, "kinetic_energy": "O 87%", "motion": "stretches Cu–O and Ge–O"}, {"frequency_cm-1": 511, "symmetry": "Bu (⊥ b)", "relative_intensity": 18, "raman_active": false, "kinetic_energy": "O 93%", "motion": "stretches Cu–O and Ge–O"}, {"frequency_cm-1": 511, "symmetry": "Bg", "relative_intensity": null, "raman_active": true, "kinetic_energy": "O 95%", "motion": "stretches Ge–O"}, {"frequency_cm-1": 538, "symmetry": "Ag", "relative_intensity": null, "raman_active": true, "kinetic_energy": "O 92%", "motion": "stretches Cu–O and Ge–O"}, {"frequency_cm-1": 540, "symmetry": "Bg", "relative_intensity": null, "raman_active": true, "kinetic_energy": "O 88%", "motion": "stretches Cu–O and Ge–O"}, {"frequency_cm-1": 546, "symmetry": "Bu (⊥ b)", "relative_intensity": 100, "raman_active": false, "kinetic_energy": "O 76%, Ge 22%", "motion": "stretches Cu–O and Ge–O"}, {"frequency_cm-1": 553, "symmetry": "Au (∥ b)", "relative_intensity": 6, "raman_active": false, "kinetic_energy": "O 92%", "motion": "stretches Cu–O"}, {"frequency_cm-1": 580, "symmetry": "Ag", "relative_intensity": null, "raman_active": true, "kinetic_energy": "O 97%", "motion": "stretches Cu–O"}, {"frequency_cm-1": 594, "symmetry": "Bu (⊥ b)", "relative_intensity": 45, "raman_active": false, "kinetic_energy": "O 79%, Cu 20%", "motion": "stretches Cu–O"}, {"frequency_cm-1": 595, "symmetry": "Au (∥ b)", "relative_intensity": 7, "raman_active": false, "kinetic_energy": "O 83%", "motion": "stretches Cu–O"}, {"frequency_cm-1": 615, "symmetry": "Bg", "relative_intensity": null, "raman_active": true, "kinetic_energy": "O 90%", "motion": "stretches Cu–O"}, {"frequency_cm-1": 635, "symmetry": "Ag", "relative_intensity": null, "raman_active": true, "kinetic_energy": "O 93%", "motion": "stretches Ge–O"}, {"frequency_cm-1": 643, "symmetry": "Au (∥ b)", "relative_intensity": 37, "raman_active": false, "kinetic_energy": "O 92%", "motion": "stretches Ge–O"}, {"frequency_cm-1": 653, "symmetry": "Bu (⊥ b)", "relative_intensity": 15, "raman_active": false, "kinetic_energy": "O 96%", "motion": "stretches Ge–O"}, {"frequency_cm-1": 667, "symmetry": "Ag", "relative_intensity": null, "raman_active": true, "kinetic_energy": "O 91%", "motion": "stretches Ge–O"}, {"frequency_cm-1": 686, "symmetry": "Bu (⊥ b)", "relative_intensity": 28, "raman_active": false, "kinetic_energy": "O 94%", "motion": "stretches Ge–O"}, {"frequency_cm-1": 730, "symmetry": "Au (∥ b)", "relative_intensity": 2, "raman_active": false, "kinetic_energy": "O 97%", "motion": "stretches Ge–O"}, {"frequency_cm-1": 751, "symmetry": "Bg", "relative_intensity": null, "raman_active": true, "kinetic_energy": "O 100%", "motion": "stretches Ge–O"}, {"frequency_cm-1": 751, "symmetry": "Ag", "relative_intensity": null, "raman_active": true, "kinetic_energy": "O 94%", "motion": "stretches Ge–O"}, {"frequency_cm-1": 754, "symmetry": "Au (∥ b)", "relative_intensity": 0, "raman_active": false, "kinetic_energy": "O 92%", "motion": "stretches Ge–O"}, {"frequency_cm-1": 756, "symmetry": "Bg", "relative_intensity": null, "raman_active": true, "kinetic_energy": "O 91%", "motion": "stretches Ge–O"}, {"frequency_cm-1": 771, "symmetry": "Bu (⊥ b)", "relative_intensity": 19, "raman_active": false, "kinetic_energy": "O 93%", "motion": "stretches Ge–O"}]}, "structure": {"cell": {"a": 4.854, "b": 6.745, "c": 6.254, "beta": 93.64}, "sites": [["Cu", "2a", 0, 0, 0], ["Cu", "2c", 0, 0, 0.5], ["Ge", "4e", 0.4966, 0.2026, 0.2534], ["O", "4e", 0.1517, 0.1133, 0.2541], ["O", "4e", 0.3286, 0.697, 0.5004], ["O", "4e", 0.3421, 0.0449, 0.6837]], "relaxed_in": "r²SCAN", "starting_structure": "a calculated one from the Materials Project"}, "ground_state": {"method": "r²SCAN", "program": "dft", "energy_above_hull_meV_per_atom": 80, "magnetic_order": "antiferromagnetic", "kind_of_order_is_decided_in_this_method": false}, "notes_on_the_results": {"notes": ["The Born charges, as means over directions and each element's atoms, are 1.99 for Cu, 3.97 for Ge and −1.99 for O. A line's dipole needn't follow from the mean Born charges, since their principal values run from 1.18 to 2.64 for Cu and from −2.67 to −1.31 for O.", "The remaining notes are on the crystal's structure and ground state.", "Another structure of this formula, a measured one (COD 1539510) in space group Pmma, lies 44 meV per atom below the crystal.", "The magnetic order is undecided, since the lowest states are too close to rank with confidence.", "Without a U, the gap in r²SCAN of a compound with moments on an open d shell can be several times too narrow."]}, "run_times": {"this_property": ["r²SCAN finite-difference Γ-point phonons with their ground state (40 atoms, 60 k-points, spin-polarised): 96 min on 16 vCPUs (AMD EPYC).", "r²SCAN single point with Berry-phase polarisation, 31 runs (40 atoms, 144 k-points, spin-polarised): 6.0 to 12 min each on 16 vCPUs (AMD EPYC), summing to 5.6 h.", "HSE06 single point (40 atoms, 24 k-points, spin-polarised): 96 s on 16 vCPUs (AMD EPYC).", "HSE06 DFPT permittivity and Born charges with their ground state (40 atoms, 24 k-points, spin-polarised): 55 min on 32 vCPUs (AMD EPYC).", "Together these used 145 vCPU-hours."]}}